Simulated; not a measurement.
{"formula": "CuSO4", "space_group": "Pnma", "property": "relaxed structure and ground state", "method": {"name": "r²SCAN+D4", "program": "dft", "in_general": "The crystal is relaxed with density functional theory in a plane-wave PAW code, using r²SCAN+D4, with spin. That is r²SCAN, a meta-GGA functional, with the D4 correction for dispersion forces. DFT starts from a learned potential's guess (PET-MAD or PET-OMat) where that lies near the starting structure, and from the starting structure too where the guess goes far. A few collinear magnetic orders are tried wherever a moment survives, and the relaxation keeps the starting symmetry unless such an order lowers it. All this is at 0 K, for perfectly ordered crystals, without zero-point energy, spin–orbit coupling or a Hubbard U. D4 adds an attraction between pairs of atoms, whose strength goes by their elements, their numbers of neighbours and their estimated charges, and a term for triples. For many elements the pairs' strength can change abruptly with the number of neighbours, which put steps of up to 40 meV per atom in the energies of their measured crystals as we scaled the cells. Such steps turned up with Be, Na, Mg, K, Ca, Cr, Mn, Fe, Co, Ni, Rb, Sr, Tc, Ru, Pd, In, Sn, Cs, Ba, Eu, Re, Os, Tl and Pb, though seldom with some of them. Smaller ones, of up to about 7 meV per atom, also turned up with some of the other elements, most often Mo and W."}, "structure": {"cell": {"a": 8.377, "b": 6.623, "c": 4.838}, "sites": [["Cu", "4a", 0, 0, 0], ["S", "4c", 0.1836, 0.25, 0.4504], ["O", "4c", 0.1327, 0.25, 0.7374], ["O", "4c", 0.3659, 0.25, 0.4319], ["O", "8d", 0.132, 0.064, 0.3103]], "relaxed_in": "r²SCAN+D4", "starting_structure": "a measured one from the Crystallography Open Database", "before_relaxation": {"space_group": "Pnma", "cell": {"a": 8.409, "b": 6.709, "c": 4.833}, "sites": [["Cu", "4a", 0, 0, 0], ["S", "4c", 0.1836, 0.25, 0.4498], ["O", "4c", 0.1293, 0.25, 0.7353], ["O", "4c", 0.3646, 0.25, 0.4385], ["O", "8d", 0.1328, 0.0674, 0.3083]]}}, "values": {"volume_Å3_per_atom": 11.19, "density_g_per_cm3": 3.95, "formation_energy_eV_per_atom": -1.251, "band_gap_eV": 1.13, "least_direct_gap_eV": 1.27, "magnetic_order": "antiferromagnetic", "net_spin_moment_μB_per_formula_unit": 0.0, "largest_atomic_spin_moment_μB": 0.71}, "measured": ["Measured at an unlisted temperature: a = 8.409 Å, b = 6.709 Å and c = 4.833 Å (Wildner and Giester, Mineralogy and Petrology, 1988; COD 9009830). The relaxed volume is 1.6% smaller. In the measured cell, the relaxed fractional coordinates put every atom within 0.04 Å of its measured place."], "notes_on_the_results": {"notes": ["Relaxed CuSO₄: space group Pnma, 24 atoms in the primitive cell, 11.19 Å³ per atom, 3.95 g/cm³", "Neighbours: Cu has 6 O (2 at 1.91, 2 at 2.03 and 2 at 2.36 Å) [CuO₆ octahedron, uneven bonds, angles 77 to 103°]. S has 4 O (1 at 1.45, 2 at 1.47 and 1 at 1.53 Å). O1 has 1 S at 1.45 Å and 2 Cu at 2.36 Å. O2 has 1 S at 1.53 Å and 2 Cu at 2.03 Å. O3 has 1 S at 1.47 Å and 1 Cu at 1.91 Å (S–O–Cu 136°). The shortest Cu–Cu distance is 3.31 Å.", "Formation energy: −1.251 eV per atom, from fcc Cu (space group Fm-3m), orthorhombic S₈ (space group Fddd) and O₂ molecules.", "Magnetism: antiferromagnetic, with no net moment. Spins are opposed in all of the Cu–Cu pairs at 3.31 Å. The spins form alternating (010) layers, 3.3 Å apart. The moments within atomic spheres, whose radii are about 0.4 of each atom's shortest bond and so grow with it, are Cu ±0.71, O3 ±0.03 μB.", "This is the lowest state found from 16 collinear starts. On the structure relaxed from parallel spins, rougher runs with fewer k-points give the states these energies in meV per Cu, by the share of Cu–Cu pairs that are opposed: this order (all at 3.30 Å, none at 4.83 Å and none at 4.84 Å), −12.4; all at 3.30 Å, all at 4.83 Å and half at 4.84 Å, −11.4; half at 3.30 Å, all at 4.83 Å and half at 4.84 Å, −10.0; all at 3.30 Å, none at 4.83 Å and half at 4.84 Å, −9.0; parallel, 0. With each relaxed and with the full k-points, this state lies 13.2 meV per Cu below parallel spins. The list leaves out further states, from −7.9 up.", "Band gap (r²SCAN+D4): 1.13 eV, indirect, from a point near k = (0.04, 0.03, 0.43) to the zone-boundary point k = (0, 0.5, 0). The least direct gap is 1.27 eV, at a point near k = (0.17, 0.19, 0). Here k is in the reciprocal axes of the conventional cell."]}, "run_times": {"this_calculation": ["r²SCAN+D4 single point, 7 runs (24 atoms): from 10 s (54 k-points, light settings) to 37 s (60 k-points, spin-polarised, light settings) on 4 vCPUs (AMD EPYC), summing to 3.4 min.", "r²SCAN+D4 single point, 17 runs (spin-polarised): from 7 s (24 atoms, 54 k-points, light settings) to 54 s (48 atoms, 3×3×3 k-mesh, light settings) on 16 vCPUs, summing to 7.4 min.", "r²SCAN+D4 relaxation, 2 runs (24 atoms, spin-polarised): 2.1 min (36 k-points, 7 steps) and 2.1 min (72 k-points, 9 steps) on 16 vCPUs.", "r²SCAN+D4 single point with band energies, 2 runs (24 atoms, 144 k-points, spin-polarised): 26 s (bands at 50 k-points) and 31 s (bands at 96 k-points) on 16 vCPUs (AMD EPYC).", "Together these used 3.6 vCPU-hours."]}}